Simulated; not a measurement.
{"formula": "CuAlO(AsO4)", "space_group": "P2_1/c", "property": "dielectric response", "method": {"name": "r²SCAN finite displacements for the vibrations and the Born charges, by forces and Berry phases, and HSE06 perturbation theory for the electronic permittivity, at 0 K, in its magnetic order", "program": "dft", "known_error": "In our tests of this method on magnetic insulators in which HSE06 gave a value, most of them with a U, the electronic permittivity was typically 5% from the measured one (12 crystals, whose mean errors reached 10%), and the static one typically 7% (15, many measured at room temperature, whose mean errors reached 21%)."}, "notes": ["Perturbation theory here doesn't take r²SCAN with spin, so the electronic permittivity is HSE06's, on the same structure.", "The indices and the reflectance, at normal incidence, hold well below the gap and above the vibrations, and the polarisability is by Clausius and Mossotti's relation. A single permittivity is a mean over directions, and the single index and the reflectance follow from the mean electronic permittivity. The principal indices are listed lowest first, and the birefringence is their spread.", "Tensors have x along a and y in the plane of a and b, and a Born tensor is that of the atom at its site's listed position, with a row for each direction of the field. An element's sites are numbered in the structure's order.", "The listed frequencies are harmonic, at Γ and transverse, with each degenerate set given once. Stability away from Γ wasn't calculated.", "The remaining notes are on the crystal's structure and ground state.", "r²SCAN can choose the wrong magnetic order, or give one to a crystal that really has none."], "caution": "The crystal's structure or ground state is in some doubt; see the notes after the results.", "structure": {"cell": {"a": 7.331, "b": 10.206, "c": 5.642, "beta": 100.26}, "sites": [["Cu", "4e", 0.0395, 0.1403, 0.0898], ["Al", "4e", 0.3535, 0.178, 0.5632], ["As", "4e", 0.2267, 0.6099, 0.9222], ["O", "4e", 0.0678, 0.6941, 0.0416], ["O", "4e", 0.1279, 0.5406, 0.6533], ["O", "4e", 0.2632, 0.2224, 0.2661], ["O", "4e", 0.3045, 0.0125, 0.6131], ["O", "4e", 0.405, 0.7032, 0.8757]], "relaxed_in": "r²SCAN", "starting_structure": "a measured one from the Crystallography Open Database"}, "values": {"static_permittivity": 5.84, "electronic_permittivity": 2.88, "ionic_permittivity": 2.95, "refractive_index": 1.7, "principal_refractive_indices": [1.641, 1.719, 1.732], "birefringence": 0.091, "reflectance_below_the_gap": 0.067, "electronic_polarisability_Å3_per_formula_unit": 9.56, "static_permittivity_tensor": [[6.45, 0, -0.12], [0, 5.43, 0], [-0.12, 0, 5.63]], "electronic_permittivity_tensor": [[2.84, 0, 0.13], [0, 3.0, 0], [0.13, 0, 2.81]], "born_charges_e": [{"site": "Cu", "mean": 1.89, "tensor": [[1.55, -0.11, 0.33], [-0.12, 2.31, 0.01], [0.29, 0.14, 1.81]]}, {"site": "Al", "mean": 2.92, "tensor": [[3.42, -0.02, 0.18], [-0.31, 2.83, 0.19], [0.2, 0.33, 2.52]]}, {"site": "As", "mean": 3.65, "tensor": [[3.71, 0.21, 0.2], [-0.6, 3.72, 0.6], [0.29, 0.49, 3.53]]}, {"site": "O1", "mean": -1.62, "tensor": [[-1.55, 0.47, 0.27], [0.79, -1.92, -0.27], [0.34, -0.17, -1.38]]}, {"site": "O2", "mean": -1.57, "tensor": [[-1.01, -0.2, -0.52], [-0.15, -1.66, -0.47], [-0.56, -0.41, -2.03]]}, {"site": "O3", "mean": -1.83, "tensor": [[-1.91, -0.37, -0.19], [-0.42, -1.57, 0.25], [-0.06, 0.2, -2.01]]}, {"site": "O4", "mean": -1.69, "tensor": [[-1.34, -0.35, -0.15], [-0.42, -2.44, -0.3], [-0.19, -0.44, -1.31]]}, {"site": "O5", "mean": -1.75, "tensor": [[-2.86, -0.36, -0.1], [-0.34, -1.27, 0.02], [-0.32, 0, -1.12]]}], "infrared_active_frequencies_cm-1": [92, 105, 119, 122, 126, 156, 164, 175, 183, 194, 230, 241, 256, 257, 268, 279, 291, 294, 319, 325, 353, 357, 383, 384, 418, 433, 477, 524, 531, 549, 559, 580, 600, 650, 656, 748, 760, 820, 837, 851, 863, 931, 933, 941, 972], "permittivity_that_each_adds": [0.0, 0.35, 0.01, 0.11, 0.0, 0.01, 0.02, 0.11, 0.03, 0.03, 0.0, 0.02, 0.14, 0.02, 0.0, 0.09, 0.0, 0.13, 0.2, 0.23, 0.04, 0.02, 0.0, 0.07, 0.09, 0.02, 0.03, 0.03, 0.08, 0.05, 0.09, 0.04, 0.04, 0.23, 0.03, 0.04, 0.13, 0.09, 0.04, 0.09, 0.02, 0.03, 0.04, 0.11, 0.01], "other_optical_frequencies_cm-1": [68, 102, 108, 116, 123, 128, 133, 147, 147, 164, 176, 184, 209, 215, 219, 221, 274, 277, 280, 296, 306, 329, 338, 349, 366, 370, 392, 442, 449, 476, 501, 504, 508, 524, 627, 631, 650, 670, 808, 816, 845, 849, 852, 880, 907, 909, 935, 954], "highest_polar_longitudinal_frequency_cm-1": 1019}, "measured": ["Measured: refractive index 1.722 (at 589 nm, greatest principal value).", "Measured: refractive index 1.718 (at 589 nm, middle principal value)."], "ground_state": {"method": "r²SCAN", "program": "dft", "energy_above_hull_meV_per_atom": 0, "magnetic_order": "antiferromagnetic"}, "notes_on_the_results": {"notes": ["Of the 2.95 that the ions add to the mean permittivity, 0.35 comes from the vibration at 105 cm⁻¹ (kinetic energy 54% O, 32% Cu and 11% Al). The polar vibrations' mean frequency, weighted by what each adds and taken over inverse squares, is 220 cm⁻¹.", "The lowest optical vibration's kinetic energy is 35% O, 31% As, 23% Cu and 11% Al, and the highest one's 84% O and 11% As.", "The structure's symmetry forbids piezoelectricity.", "For comparison, the crystal was relaxed again and calculated wholly in PBEsol, with a U of 7 eV on Cu. Its volume there is 0.3% larger. Its gap on the k-mesh is then 2.37 eV. That gives a mean electronic permittivity of 3.36 and a static one of 6.60, with the lowest vibration at 65 cm⁻¹. That relaxation, and any run in PBEsol with phonons or Berry phases, count in this record's times, but not in its values.", "The remaining notes are on the crystal's structure and ground state.", "Without a U, the gap in r²SCAN of a compound with moments on an open d shell can be several times too narrow."]}, "run_times": {"this_property": ["r²SCAN finite-difference Γ-point phonons with their ground state (32 atoms, 40 k-points, spin-polarised): 36 min on 16 vCPUs (AMD EPYC).", "r²SCAN single point with Berry-phase polarisation, 49 runs (32 atoms, 60 k-points, spin-polarised): 24 to 47 s each on 16 vCPUs (AMD EPYC), summing to 32 min.", "HSE06 single point (32 atoms, 12 k-points, spin-polarised): 1.9 min on 16 vCPUs (AMD EPYC).", "HSE06 DFPT permittivity and Born charges with their ground state (32 atoms, 12 k-points, further k-points of its own for the field's response, spin-polarised): 7.6 min on 32 vCPUs (AMD EPYC).", "PBEsol+U single point, 2 runs (32 atoms, 24 k-points, spin-polarised): 30 to 34 s each on 4 vCPUs (AMD EPYC).", "PBEsol+U single point (32 atoms, 108 k-points, spin-polarised): 42 s on 16 vCPUs (AMD EPYC).", "PBEsol+U search for the lowest filling of the orbitals (32 atoms, 6 k-points, spin-polarised, light settings): 33 s on 4 vCPUs (AMD EPYC).", "PBEsol+U relaxation (32 atoms, 24 k-points, spin-polarised, 6 steps): 27 s on 16 vCPUs (AMD EPYC).", "PBEsol+U single point with band energies, 2 runs (32 atoms, 108 k-points, spin-polarised): 57 s (bands at 29 k-points) and 70 s (bands at 68 k-points) on 16 vCPUs (AMD EPYC).", "PBEsol+U DFPT Γ-point phonons, permittivity and Born charges with their ground state (32 atoms, 40 k-points, further k-points of its own for the field's response, spin-polarised): 6.8 min on 16 vCPUs (AMD EPYC).", "Together these used 25 vCPU-hours."]}}